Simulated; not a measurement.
{"formula": "MnCoP2", "space_group": "Pmc2_1", "property": "magnetocrystalline anisotropy and orbital moments", "method": {"name": "r²SCAN with spin–orbit coupling, in the projected form, by second variation, summed by tetrahedra, without the spins' canting", "program": "dft", "known_error": "On 20 ferromagnetic metals in our tests, given their measured structures and orders, it had the measured easy direction for 16 and the anisotropy constant within a factor of two for 10, but another order can reverse its sign. r²SCAN has no unique form for spins that can tilt. On 60 random magnets with small cells, in the DFT code but with smearing, older PAW data and coarser k-meshes, the spin–orbit part in its multicollinear form, which we trust less, differed from the projected form's by a median of 21%, and had the other sign for 6."}, "notes": ["The anisotropy is for 0 K, and includes the dipolar energy. We haven't tested the orbital moments against measurements.", "An element's sites are numbered as they come in the structure.", "The remaining notes are on the crystal's structure and ground state.", "r²SCAN puts the magnetic metals Cr, Fe and Co too low in energy beside many of their compounds, so one that has been made can seem unstable, most of all where that element is among its competing phases.", "r²SCAN can give a metal moments that are too large, or that the real one lacks, and can choose the wrong order."], "values": {"anisotropy_constant_MJ_per_m3": 0.47, "anisotropy_energy_meV_per_magnetic_atom": 0.14, "easy_axis": "a", "hard_axis": "c", "direction_is_clear_of_the_k_point_error": true, "orbital_moments_μB": {"spins along a": {"Mn": 0.022, "Co": 0.014}, "spins along b": {"Mn": 0.018, "Co": 0.012}}}, "structure": {"cell": {"a": 3.254, "b": 5.669, "c": 5.066}, "sites": [["Mn", "2a", 0, 0.0454, 0], ["Co", "2b", 0.5, 0.4482, 0.0018], ["P", "2a", 0, 0.3335, 0.3098], ["P", "2b", 0.5, 0.1804, 0.6899]], "relaxed_in": "r²SCAN", "starting_structure": "a calculated one from the Materials Project"}, "ground_state": {"method": "r²SCAN", "program": "dft", "energy_above_hull_meV_per_atom": 55, "magnetic_order": "antiferromagnetic"}, "notes_on_the_results": {"notes": ["In the calculated order, spins are parallel out to 5.07 Å, and opposed in all of the Mn–Mn pairs at 5.67 Å and in all at 5.74 Å. The real crystal's pattern can be another.", "Spin–orbit coupling is added to the collinear state by second variation. In r²SCAN the spin moments within atomic spheres are Mn ±1.80, Co ±0.29, P1 ±0.06, P2 ±0.07 μB.", "The easiest direction is a. Spins along b cost 0.136 meV per magnetic atom more, and along c, the hardest, 0.158. The barrier between the first two is K = 0.47 MJ/m³, to within about 0.01 from the k-points and how they are summed.", "In meV per magnetic atom, the energy along b less that along a is made of +0.095 from spin–orbit coupling in second variation with smearing, +0.002 from removing the smearing and +0.039 from the dipolar fields between the atoms (without a sample's shape). Half the change in each element's spin–orbit energy is Mn +0.105, Co −0.011, P +0.001. That splits what two elements cause together equally between them, and would add up to the first part if second order were exact.", "Orbital moments are means over a site's atoms, projected on orthogonalised (Löwdin) atomic orbitals, in second variation, and positive where parallel to the atom's spin.", "The dipolar part is summed over the spin density of the run without spin–orbit coupling. It leaves out each atom's field on itself, taking an atom to be all the points that lie nearest to it. With touching spheres as the atoms, it would be +0.040 meV per magnetic atom, in place of +0.039.", "In its projected form, r²SCAN sees the spin density only along the direction that is being tested, so a tilt of the spins away from that direction has no exchange field. Symmetry lets the spins cant when they lie along some of these directions. The projected form leaves out the energy of that canting, which can exceed the whole anisotropy, and reverse its sign.", "The finest k-mesh has 1,728 points. The directions' energies are summed on it by tetrahedra, which have no smearing but converge more slowly with the k-mesh. The density, the spin and orbital moments and the elements' shares have a Gaussian smearing of 0.1 eV. The PAW data and the cutoff, of 561 eV, are the defaults of the DFT code."]}, "run_times": {"this_property": ["r²SCAN single point (16 atoms, 216 k-points, spin-polarised): 82 s on 4 vCPUs (Intel Xeon).", "NumPy and SciPy, dipolar sum over the spin density: 11 s on 4 vCPUs (Intel Xeon).", "r²SCAN single point with force-theorem magnetic anisotropy, continued from the converged state (16 atoms, 216 k-points, 1,728-point k-mesh for the non-self-consistent bands, spin-polarised): 20 min on 4 vCPUs (Intel Xeon).", "Together these used 86 vCPU-minutes."]}}